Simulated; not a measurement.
{"formula": "LiInTeSe", "space_group": "Cc", "property": "Bader charges", "method": {"name": "r²SCAN+rVV10, with Bader's analysis of the density", "program": "our DFT code", "known_error": "In our tests on over 100 crystals, our DFT code's and VASP's mean charges of an element differed by 0.01 e in the median, and by about 0.3 e at most, in perchlorates, where our DFT code's match a calculation with all the electrons."}, "notes": ["A Bader charge is not an oxidation state: in a salt it's usually smaller, and in an alloy it also counts how the atoms share the space.", "Our own script averages the atoms' charges, and gives any maximum of the density on a bond between two like atoms of a non-metal or metalloid to those atoms.", "The values leave out spin–orbit coupling.", "The remaining notes are on the crystal's structure and ground state.", "The gap in r²SCAN+rVV10 is typically 20 to 30% too narrow, by our tests.", "With spin–orbit coupling a gap in r²SCAN+rVV10 is usually too narrow, so it needn't be nearer the real one than the gap without."], "structure": {"cell": {"a": 8.766, "b": 8.769, "c": 7.408, "beta": 125.15}, "sites": [["Li", "4a", 0, 0.145, 0], ["In", "4a", 0.0274, 0.3822, 0.5004], ["Te", "4a", 0.1392, 0.117, 0.7511], ["Se", "4a", 0.1472, 0.3748, 0.2497]], "relaxed_in": "r²SCAN+rVV10", "starting_structure": "a calculated one from the Open Quantum Materials Database"}, "values": {"mean_charges_e": {"Li": 0.88, "In": 1.0, "Te": -0.84, "Se": -1.04}, "mean_basin_volumes_Å3": {"Li": 3.9, "In": 22.7, "Te": 48.9, "Se": 40.9}}, "ground_state": {"method": "r²SCAN+rVV10", "program": "our DFT code", "energy_above_hull_meV_per_atom": 7, "magnetic_order": "none"}, "run_times": {"this_property": ["Our DFT code, r²SCAN+rVV10 single point with Bader charges (8 atoms, 180 k-points): 57 s on 4 vCPUs (Intel Xeon)."]}}